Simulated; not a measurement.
{"formula": "RbSc2InS4", "space_group": "P-6m2", "property": "effective masses", "method": {"name": "r²SCAN without spin–orbit coupling or phonons, as the bare bands' conductivity masses, averaged over each edge's carriers at 300 K", "program": "The DFT code and BoltzTraP2 26.3.1", "known_error": "In our tests against HSE06 with spin–orbit coupling, r²SCAN's mean masses were 8% off for the electrons of 12 semiconductors and 13% off for the holes of nine, which were mostly too light."}, "notes": ["A carrier's mass is the harmonic mean over directions.", "The distance to the next band is the least at one k-point, among the states within 0.1 eV of the edge.", "The remaining notes are on the crystal's structure and ground state.", "The gap in r²SCAN is typically 20 to 30% too narrow, by our tests."], "structure": {"cell": {"a": 3.796, "c": 15.02}, "sites": [["Rb", "1a", 0, 0, 0], ["Sc", "2h", "1/3", "2/3", 0.2542], ["In", "1f", "2/3", "1/3", 0.5], ["S", "2g", 0, 0, 0.3487], ["S", "2i", "2/3", "1/3", 0.1604]], "relaxed_in": "r²SCAN", "starting_structure": "a calculated one from the Open Quantum Materials Database"}, "values": {"electron_mass_mₑ": 0.99, "electron_masses_by_direction_mₑ": {"in the ab plane": 0.71, "along c": 4.3}, "electron_density_of_states_mass_mₑ": 2.2, "effective_density_of_conduction_states_at_300_K_per_cm3": 8.4e+19, "conduction_bottom_at": "M", "distance_to_the_next_conduction_band_eV": 0.06, "hole_mass_mₑ": 0.83, "hole_masses_by_direction_mₑ": {"in the ab plane": 2.0, "along c": 0.38}, "hole_density_of_states_mass_mₑ": 1.4, "effective_density_of_valence_states_at_300_K_per_cm3": 4.2e+19, "valence_top_at": "A", "distance_to_the_next_valence_band_eV": 0.71}, "ground_state": {"method": "r²SCAN", "program": "dft", "energy_above_hull_meV_per_atom": 58, "magnetic_order": "none"}, "run_times": {"this_property": ["r²SCAN single point with band energies (8 atoms, 72 k-points, bands at 32 k-points): 6 s on 4 vCPUs (AMD EPYC).", "r²SCAN single point with band energies, 4 runs (8 atoms, 72 k-points): from 8 s (bands at 169 k-points) to 16 s (bands at 320 k-points) on 16 vCPUs (Intel Xeon), summing to 41 s.", "BoltzTraP2, band interpolation and Boltzmann transport (8 atoms, 4 bands, 346 irreducible k-points): 5 s on 4 vCPUs (Intel Xeon).", "Together these used 12 vCPU-minutes."]}}